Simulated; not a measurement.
{"formula": "Sr2CuO2Br", "space_group": "R-3m", "property": "point defect", "of": {"defect": "Li on Sr's site"}, "method": {"name": "r²SCAN supercell at one k-point, searched from several starting structures in PBEsol, corrected for its size, and set against HSE06's band edges", "program": "VASP 6.6.1, with our DFT code for the band edges and the permittivity, and pydefect 0.10.1 for the correction", "known_error": "Twenty-four acceptors' levels were 0.26 eV from measured ones on average, and mostly too deep; formation energies were 0.5 eV off for Schottky and Frenkel pairs, nearly all in halides, and a like calculation of neutral oxygen vacancies was 0.8 eV off."}, "notes": ["Charges from +1 to −1 were calculated, in a supercell of 48 atoms whose images lie 10.7 Å apart. There, at one mean-value k-point, away from Γ, VASP relaxed seven defect structures with PBEsol, and then, with r²SCAN, the best at each charge that the defect held. A relaxation stops, often at its first step in the second functional, once it is predicted to gain under 4 meV more in the first or 8 meV in the second, and that gain is counted. One that runs out of steps may have up to 50 meV left. The size correction (after Kumagai and Oba) uses a static permittivity of 7.4.", "The remaining notes are on the crystal's structure and ground state.", "r²SCAN puts Cu's and Ag's filled d levels too high, so such a compound's gap is typically 0.8 to 1.5 eV too narrow, and can close."], "caution": "Some of these results are doubtful; see the notes after them.", "structure": {"cell": {"a": 4.043, "c": 28.322}, "sites": [["Sr", "6c", 0, 0, 0.2475], ["Cu", "3a", 0, 0, 0], ["O", "6c", 0, 0, 0.0633], ["Br", "3b", 0, 0, 0.5]], "relaxed_in": "r²SCAN", "starting_structure": "a measured one from the Crystallography Open Database"}, "values": {"host_band_gap_eV": 4.18, "stable_charges": [0, -1], "transition_levels": [{"charges": "0/-1", "above_valence_band_eV": 1.39, "below_conduction_band_eV": 2.8}], "formation_energy_with_fermi_level_at_valence_band_top_eV": {"0": 1.51, "-1": 2.9}, "formation_energy_with_fermi_level_in_mid_gap_eV": 0.8, "growth_for_these_energies": {"favours_the_defect": "most", "chemical_potentials_from_elements_at_0_K_eV": {"Li": -2.04, "Sr": -4.16}, "in_equilibrium_with": ["solid Sr₂CuO₃ from the Materials Project", "solid Li₂O from the Materials Project", "solid LiCuO from the Materials Project", "solid Sr₂CuO₂Br₂ from the Materials Project"]}, "unpaired_electrons": {"0": 1, "-1": 0}}, "ground_state": {"method": "r²SCAN", "program": "our DFT code", "energy_above_hull_meV_per_atom": 0, "magnetic_order": "none"}, "notes_on_the_results": {"notes": ["Aligned by the mean electrostatic potential, HSE06's valence-band top lies 1.10 eV below r²SCAN's, and its conduction-band bottom 0.23 eV above r²SCAN's, whose gap is 2.85 eV with the supercell's settings. Unless it is said below, a deep level stays put while those edges move, so its depth changes by that edge's shift.", "At a charge of −1, it has 3 O at 2.16 Å, where Sr had 3 O at 2.42 Å and 3 Br at 3.27 Å (of which 3 Br are now 3.67 Å away), and lies 0.5 Å off the site. At a charge of 0, with one unpaired electron and 64% of the atoms' spin on three Cu and three O, it has 3 O at 2.15 Å, where Sr had 3 O at 2.42 Å and 3 Br at 3.27 Å (of which 3 Br are now 3.63 Å away), and lies 0.5 Å off the site.", "The following capture's numbers are only for information, and aren't settled, since its level may in truth be shallow. At a charge of 0 the defect can capture an electron from the conduction-band bottom, which frees 2.80 eV. The atoms then move, by 0.9 amu^½ Å in mass-weighted distance, and give 0.28 eV to phonons, so the emission peaks at 2.52 eV. Of that relaxation, 0.19 eV is the correction for the cell's size, mostly for the ions' polarisation beyond it. The motion and its forces are only those within the cell. By the forces that set off that motion, the phonons' mean energy is 60 meV, and so the Huang–Rhys factor is 4.7. That makes the band 0.30 eV wide at half its height in the cold, and 0.34 eV at 300 K. The two states' parabolas cross 5.7 eV up, which is the classical barrier to capture without light. Any error in HSE06's gap passes into these energies.", "With the Fermi level at the valence-band top, the formation energy is 2.91 eV at a charge of +1. By these runs that charge is never stable, and in a larger cell the defect may not keep it.", "Br₂ and O₂ are taken as no richer than at 1000 K and 1 bar, and all else is at 0 K. With the Fermi level less than 1.29 eV below the conduction-band bottom its energy is below zero, so it would form until it had pushed the Fermi level back.", "The depth of the level (0/−1) is nearly all the valence-band top's move to HSE06's and the size correction, so it may in truth be shallow. Only the nearest neighbours are listed, so longer bonds may be left out. HSE06 often makes so wide a gap too narrow, by a few tenths of an eV or, in the widest, by over 2 eV, so levels may lie further from one edge or both than is given, and one just inside the true gap may be missed. The edges' error also passes into the formation energies of charged states, and of those with a shallow or localised carrier."]}, "run_times": {"this_property": ["Our DFT code, r²SCAN single point (6 atoms, 100 k-points): 4 s on 4 vCPUs (AMD EPYC).", "Our DFT code, HSE06 single point with band energies (6 atoms, 100 k-points, bands at 1 k-point): 21 s on 16 vCPUs (AMD EPYC).", "Our DFT code, r²SCAN single point with band energies (6 atoms, 144 k-points, bands at 4 k-points): 4 s on 4 vCPUs (AMD EPYC).", "Our DFT code, r²SCAN DFPT Γ-point phonons, permittivity and Born charges with their ground state (6 atoms, 121 k-points, further k-points of its own for the field's response): 15 s on 16 vCPUs (AMD EPYC).", "pydefect, finite-size charge corrections, 16 runs: 2 to 3 s each on 4 vCPUs (AMD EPYC), summing to 40 s.", "Its runs, timed or not, include those on the perfect crystal, and any on an element, but not those behind its hull of competing phases."]}}